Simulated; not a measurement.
{"formula": "V0.75Ta0.25B2", "space_group": "P6/mmm", "property": "random alloy", "of": {"alloy": "V1-xTaxB2", "x": 0.25}, "method": {"name": "r²SCAN on a special quasirandom cell of 60 atoms, at 0 K and without the entropy of mixing", "program": "The DFT code, and icet 4.0 for the arrangement", "known_error": "We have no test on such alloys, and in our tests on eight alloys of two metals, the mixing energy missed the measured or fitted one by 17 meV per atom on average, and by 48 in Cu–Au."}, "notes": ["Neither end member was found to have moments, and the cell was calculated without spin.", "The distances are means over each shared site's 12 nearest atoms.", "The formation energy is relative to bcc Ta, bcc V and α-rhombohedral B."], "structure": {"cell": {"a": 3.017, "c": 3.102}, "sites": [[{"V": 0.75, "Ta": 0.25}, "1a", 0, 0, 0], ["B", "2d", "1/3", "2/3", 0.5]], "relaxed_in": "r²SCAN", "starting_structure": "one between the relaxed VB2 and TaB2, both begun in the structure of VB2, which is a measured one from the Crystallography Open Database"}, "values": {"mixing_energy_meV_per_atom": 14.4, "interaction_parameter_eV_per_shared_site": 0.231, "formation_energy_eV_per_atom": -0.736, "density_g_per_cm3": 7.13, "volume_Å3_per_atom": 8.15, "volume_above_vegards_law_percent": 0.9, "mean_nearest_neighbour_distances_Å": {"V–B": 2.32, "Ta–B": 2.36}}, "ground_state": {"method": "r²SCAN", "program": "dft", "energy_above_hull_meV_per_atom": 32}, "notes_on_the_results": {"notes": ["Among measured and predicted phases the hull is of VB2 (P6/mmm), Ta5B12 (R-3m) and V2B3 (Cmcm), and lies 18 meV per atom below the end members in this structure, from which the mixing energy is taken.", "The mixing energy takes the end members on the cell's own k-points, and would be 14.2 meV per atom with them on their usual meshes. In our tests on small cells of metals, the k-points left errors of up to 4 meV per atom in the mixing energy.", "The structure is the supercell's average, in VB2's symmetry, and the atoms lie up to 0.09 Å from its sites. A learned potential took the relaxation's first steps, and DFT finished it."]}, "run_times": {"this_property": ["r²SCAN single point, 9 runs: from 3 s (3 atoms, 8×8×8 k-mesh, spin-polarised) to 9 s (3 atoms, 4,320 k-points) on 4 vCPUs, summing to 42 s.", "r²SCAN relaxation, 2 runs (3 atoms): 6 s (1,764 k-points, 6 steps) and 13 s (22×22×22 k-mesh, 5 steps) on 4 vCPUs (Intel Xeon).", "r²SCAN single point with band energies (3 atoms, 13×13×13 k-mesh, bands at 632 k-points): 5 s on 4 vCPUs (AMD EPYC).", "The learned potential PET-MAD, first guess at the structure, which DFT may not use (3 atoms): 15 s on 4 vCPUs (Intel Xeon).", "r²SCAN single point, 5 runs (3 atoms): from 4 s (448 k-points, spin-polarised) to 15 s (4,320 k-points) on 4 vCPUs (AMD EPYC), summing to 33 s.", "r²SCAN single point (60 atoms, 6×6×6 k-mesh): 2.3 min on 16 vCPUs (AMD EPYC).", "r²SCAN relaxation, 2 runs (3 atoms): 6 s (1,584 k-points, 5 steps) and 14 s (8,820 k-points, 6 steps) on 4 vCPUs (AMD EPYC).", "r²SCAN relaxation (60 atoms, 100 k-points, 5 steps): 1.7 min on 16 vCPUs (AMD EPYC).", "r²SCAN single point with band energies (3 atoms, 2,028 k-points, bands at 540 k-points): 6 s on 4 vCPUs (AMD EPYC).", "The learned potential PET-MAD, relaxations of the shaken end members, with the choice of their supercell (60 atoms): 27 s on 4 vCPUs (Intel Xeon).", "icet and the learned potential PET-MAD, search for a special quasirandom structure, and its relaxation to start DFT from (60 atoms): 25 s on 4 vCPUs (Intel Xeon).", "Together these used 78 vCPU-minutes.", "Its runs, timed or not, include those on its pure end members."]}}